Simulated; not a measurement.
{"formula": "NaBaP3O9", "space_group": "P2_12_12_1", "property": "relaxed structure and ground state", "method": {"name": "optB86b-vdW", "program": "VASP 6.6.1", "in_general": "The crystal is relaxed with density functional theory in VASP, a plane-wave PAW code, using optB86b-vdW, a nonlocal van der Waals functional, with spin. DFT starts from a learned potential's guess (PET-MAD or PET-OMat) where that lies near the starting structure, and from the starting structure too where the guess goes far. A few collinear magnetic orders are tried wherever a moment survives, and the relaxation keeps the starting symmetry unless such an order lowers it. All this is at 0 K, for perfectly ordered crystals, without zero-point energy, spin–orbit coupling or a Hubbard U. VASP gives the energies, forces and stresses, and our own optimiser moves the atoms and the cell, with the stress corrected for the finite cutoff."}, "values": {"volume_Å3_per_atom": 13.95, "density_g_per_cm3": 3.38, "formation_energy_eV_per_atom": -2.533, "band_gap_eV": 5.54, "least_direct_gap_eV": 5.54, "magnetic_order": "none"}, "structure": {"cell": {"a": 5.739, "b": 11.07, "c": 12.3}, "sites": [["Na", "4a", 0.1043, 0.0228, 0.3647], ["Ba", "4a", 0.097, 0.3911, 0.4167], ["P", "4a", 0.0931, 0.3004, 0.6857], ["P", "4a", 0.1024, 0.6531, 0.6412], ["P", "4a", 0.1165, 0.9144, 0.6286], ["O", "4a", 0.0085, 0.0604, 0.9302], ["O", "4a", 0.0268, 1.006, 0.549], ["O", "4a", 0.0903, 0.1807, 0.7615], ["O", "4a", 0.085, 0.4059, 0.7769], ["O", "4a", 0.099, 0.7812, 0.5754], ["O", "4a", 0.1223, 0.8037, 0.8847], ["O", "4a", 0.1516, 0.0646, 0.1811], ["O", "4a", 0.1648, 0.3689, 0.1926], ["O", "4a", 0.1788, 0.6921, 0.1265]], "relaxed_in": "optB86b-vdW", "starting_structure": "a measured one from the Crystallography Open Database", "before_relaxation": {"space_group": "P2_12_12_1", "cell": {"a": 5.785, "b": 11.055, "c": 12.278}, "sites": [["Na", "4a", 0.1016, 0.0236, 0.3643], ["Ba", "4a", 0.0985, 0.392, 0.4193], ["P", "4a", 0.0905, 0.2992, 0.6863], ["P", "4a", 0.1043, 0.6526, 0.6424], ["P", "4a", 0.1152, 0.9134, 0.629], ["O", "4a", 0.0069, 0.0623, 0.9303], ["O", "4a", 0.0216, 0.9992, 0.5478], ["O", "4a", 0.0799, 0.1804, 0.7622], ["O", "4a", 0.085, 0.4043, 0.7769], ["O", "4a", 0.1114, 0.7794, 0.5791], ["O", "4a", 0.1168, 0.8027, 0.8846], ["O", "4a", 0.1548, 0.0595, 0.1807], ["O", "4a", 0.1622, 0.3703, 0.1937], ["O", "4a", 0.18, 0.6929, 0.1306]]}}, "measured": ["Measured at an unlisted temperature: a = 5.785 Å, b = 11.055 Å and c = 12.278 Å (Martin and Mitschler, Acta Crystallographica B 28, 2348, 1972; COD 2107409). The relaxed volume is 0.5% smaller. In the measured cell, the relaxed fractional coordinates put every atom within 0.09 Å of its measured place."], "notes_on_the_results": {"notes": ["Relaxed NaBaP₃O₉: space group P2_12_12_1, 56 atoms in the primitive cell, 13.95 Å³ per atom, 3.38 g/cm³", "Neighbours: Na has 6 O at 2.32 to 2.54 Å [NaO₆ octahedron, angles 72 to 113°; 1 more O at 3.12 Å]. Ba has 8 O at 2.68 to 3.03 Å [1 more O at 3.37 Å]. P1, P2 and P3 have 4 O at 1.49 to 1.66 Å. O1, O2, O7 and O8 have 1 P at 1.49 to 1.50 Å, 1 Na at 2.32 to 2.54 Å and 1 Ba at 2.68 to 2.79 Å. O3, O4 and O5 have 2 P at 1.62 to 1.66 Å (123 to 126° apart). O6 and O9 have 1 P at 1.50 to 1.51 Å, 1 Na at 2.48 to 2.49 Å and 2 Ba at 2.72 to 3.03 Å. The shortest Na–Ba distance is 3.93 Å.", "Formation energy: −2.533 eV per atom, from bcc Na (space group Im-3m), bcc Ba (space group Im-3m), black P (space group Cmce; measured enthalpies usually start from red P or else from white P, which lies higher) and O₂ molecules.", "Magnetism: no moments survive from a start with parallel spins.", "Band gap (optB86b-vdW): 5.54 eV, direct, at Γ."]}, "run_times": {"this_calculation": ["The learned potential PET-MAD, first guess at the structure, which DFT may not use (56 atoms): 19 s on 4 vCPUs (AMD EPYC).", "VASP, optB86b-vdW single point, 2 runs (56 atoms): 7.5 min (8 k-points, spin-polarised, light settings) and 8.4 min (36 k-points) on 32 vCPUs (AMD EPYC).", "The learned potential PET-OMat, finite-difference Hessian to precondition DFT's relaxation (56 atoms): 19 s on 4 vCPUs (AMD EPYC).", "VASP, optB86b-vdW relaxation (56 atoms, 8 k-points, 3 steps): 12 min on 32 vCPUs (AMD EPYC).", "VASP, optB86b-vdW single point with band energies (56 atoms, 12 k-points, bands at 76 k-points): 28 min on 32 vCPUs (AMD EPYC).", "Together these used 30 vCPU-hours."]}}